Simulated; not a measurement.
{"material": "amorphous SiO₂/largely crystalline HfO₂ with an oxide layer of 75% Dy and 25% Ge", "family": "dipole layers between amorphous silica and largely crystalline hafnia", "design": {"dopant": "Ge", "codopant": "Dy", "share": 75}, "added_cations_1e14_per_cm2": {"Dy": 5.44, "Ge": 1.81}, "method": "Learned potentials made this structure. NEP89 quenched the two films, and PET-MAD relaxed them, and then, with every mass set to 25 u, melted the middle of the stack at 5000 K, held it at 3200 K for 4.5 ps, cooled it to 1400 K in 9 ps and then to 100 K, and relaxed it. r²SCAN in our DFT code at 500 eV (PAW, Γ point, dipole correction) then relaxed it for up to 12 steps, towards 0.12 eV/Å. Atoms tagged 0 stayed where the potentials put them, and those tagged 2 moved as one body. The undoped stacks' and crystalline oxides' values were calculated beforehand in our DFT code, with the same PAW files. A threshold shift is the vacuum step of a blank, which is the same stack with a layer of HfO₂, less this stack's. The learned potential is poor for open 4f shells, so it melted Y in place of Dy, and only the DFT relaxation tells the two apart. There Dy is trivalent, with its 4f electrons held in the core, so their levels are left out of the gap.", "check_against_measurements": "This method missed its check: for six elements, differences between mean shifts were 0.32 V off, where 0.25 was allowed and predicting no change gives 0.44. That supports a large change's direction, and not its size. The other quantities are unchecked. Measured with Dy alone, in other stacks: about −0.25 V from a 1 nm cap, of which an unknown share reached the interface (Van Elshocht et al., Journal of Vacuum Science and Technology B 27, 209, 2009). No measured shift was compared for Ge.", "limits": "There is no silicon channel, gate metal or fixed charge, and the layer was put at the interface by hand. The potentials have no explicit long-range electrostatics. PET-MAD's energies favour large dipoles more than r²SCAN's do, so it probably exaggerates differences between layers. The slab's free faces can set its gap. The melt's height is fixed by an assumed volume for each oxide, which the added thickness mostly repeats.", "note": "This is one small glass. Its step scatters from glass to glass by 0.6 to 1.2 V, depending on the layer, so only the mean of many is a prediction. A state's shares are as our DFT code divides it among the atoms, and another division would give other shares.", "caution": "Some of these results are doubtful; see the notes after them.", "zero_of_the_shifts": "The blank only adds HfO₂ to HfO₂, which should shift nothing, yet its vacuum step lies 0.26 ± 0.05 V from that of the stack with no layer, for an unknown cause. So the zero of these shifts is unsure by about that much, and those from the blank were mostly more negative than the measured ones.", "threshold_shift_of_all_cells_V": {"mean": -0.312, "standard_error": 0.073, "cells": 125, "mean_from_the_stack_with_no_layer": -0.043}, "r2SCAN": {"vacuum_step_hafnia_less_silica_eV": -1.72, "slab_gap_eV": 3.955, "highest_filled_state_shares": {"O": 0.95, "Si": 0.01, "Hf": 0.01, "Dy": 0.02, "Ge": 0.01}, "lowest_empty_state_shares": {"O": 0.39, "Si": 0.0, "Hf": 0.61, "Dy": 0.0, "Ge": 0.0}, "threshold_shift_V": 0.149, "largest_force_left_eV_per_angstrom": 0.077, "dopants": {"Dy": {"effective_coordination_number": 5.46, "oxygen_bond_angstrom": 2.302, "share_of_its_oxygens_on_Si": 0.59, "share_of_its_oxygens_on_Hf": 0.37}, "Ge": {"effective_coordination_number": 4.31, "oxygen_bond_angstrom": 1.802, "share_of_its_oxygens_on_Si": 0.33, "share_of_its_oxygens_on_Hf": 0.22}}, "Si_O_Si_bridges": 39, "oxygens_on_one_Si": 18, "O_O_bonds": 0}, "structure_from_the_learned_potentials": {"cell_angstrom": [10.5, 10.5, 29.0], "elements": "O Si Si O O Si Si O O Si O O O O O O Si Si O O O O O Si O O O O O Si O O Si Si Si O O O O O Si O Si O O Si O Si O O O O O O Si Si Si O Si O Si O O O O O Si Si Si O O O O O O O Hf O O Hf Hf O Hf O Hf O O Hf O O O Hf O O Hf O Hf O O Hf O O O O Hf O O O Hf Hf O O O Hf O Hf O Hf O O O Hf O Hf O Hf O O O Hf O O Hf O O Hf O Hf O O O Hf O O O Dy O O O O Dy O Dy O Dy O O O Dy O Dy O Ge O Ge", "tags": "011101101001001000001100111100000101100011010011010001100011010011011000122121121211212112122221111211222212211222212111211221121211122122112122111111111111111111111", "positions_angstrom": [[3.617, 1.126, 7.368], [2.124, 8.893, 14.122], [7.984, 1.784, 11.263], [7.428, 0.755, 9.947], [2.63, 7.328, 5.542], [7.266, 4.976, 11.353], [4.33, 2.176, 10.974], [6.095, 4.151, 5.779], [1.085, 8.056, 15.093], [1.507, 3.139, 6.165], [9.418, 0.23, 5.996], [2.104, 8.274, 10.032], [2.141, 4.634, 5.926], [0.182, 6.115, 5.988], [5.678, 2.634, 10.12], [10.441, 2.784, 5.832], [6.279, 2.517, 5.969], [1.749, 6.162, 6.318], [7.219, 9.412, 6.847], [8.988, 1.961, 7.919], [5.606, 0.828, 14.798], [1.978, 10.486, 14.509], [2.459, 2.173, 5.268], [8.832, 9.543, 6.948], [6.966, 5.588, 12.846], [5.104, 7.914, 11.279], [8.19, 8.081, 10.499], [2.497, 6.321, 11.889], [9.32, 8.074, 6.552], [2.61, 7.685, 8.637], [4.846, 8.746, 6.309], [6.202, 2.205, 7.568], [6.778, 5.261, 6.769], [6.874, 5.405, 14.479], [9.443, 6.507, 6.924], [9.493, 1.619, 10.514], [7.579, 3.356, 11.493], [1.699, 2.822, 7.76], [9.465, 6.393, 8.555], [7.808, 2.2, 5.517], [0.941, 6.616, 15.834], [5.909, 5.642, 10.543], [3.26, 8.761, 6.085], [0.094, 7.09, 10.971], [5.09, 1.649, 5.252], [9.194, 1.832, 6.294], [3.092, 1.771, 9.936], [1.577, 7.554, 11.412], [9.324, 9.931, 8.447], [8.611, 5.496, 10.721], [3.969, 6.852, 8.951], [2.619, 8.9, 7.563], [6.53, 4.688, 8.269], [3.639, 8.434, 14.398], [5.089, 1.16, 16.332], [3.077, 2.262, 8.396], [6.088, 8.315, 7.215], [6.265, 6.781, 6.724], [9.217, 6.894, 10.144], [7.564, 0.83, 12.486], [3.602, 1.123, 5.738], [3.952, 3.372, 12.029], [8.343, 5.433, 6.425], [1.749, 6.509, 7.925], [1.599, 8.679, 12.591], [2.374, 6.135, 16.456], [5.746, 3.326, 8.646], [8.895, 0.881, 9.146], [5.282, 7.154, 9.892], [5.972, 8.356, 8.848], [3.092, 10.142, 5.235], [4.138, 3.494, 8.496], [6.758, 9.124, 13.688], [0.293, 7.879, 21.742], [0.342, 9.63, 23.696], [4.56, 10.261, 17.023], [1.707, 9.628, 22.221], [7.26, 7.719, 18.046], [9.206, 4.153, 17.866], [6.956, 2.622, 22.24], [0.28, 7.844, 19.646], [5.545, 0.876, 21.751], [7.837, 2.63, 18.258], [4.271, 9.445, 19.809], [9.548, 4.372, 23.332], [4.248, 6.174, 19.882], [8.4, 9.626, 23.762], [10.41, 4.371, 19.587], [1.248, 3.015, 16.401], [8.068, 4.371, 21.953], [6.747, 6.111, 20.153], [6.956, 6.122, 22.24], [3.143, 9.626, 23.756], [8.402, 6.126, 23.762], [1.707, 2.627, 22.219], [3.756, 2.114, 16.117], [5.61, 7.754, 19.516], [6.44, 2.72, 19.984], [9.275, 1.058, 17.709], [6.959, 9.624, 22.235], [4.427, 7.644, 17.79], [6.775, 9.44, 20.059], [5.586, 2.622, 23.712], [5.541, 4.371, 21.753], [1.706, 6.128, 22.221], [2.822, 7.879, 21.937], [1.484, 4.529, 18.415], [8.071, 7.874, 21.948], [9.546, 7.874, 23.331], [5.525, 4.586, 19.626], [7.923, 6.051, 15.522], [5.542, 7.867, 21.753], [8.401, 2.621, 23.765], [9.548, 0.875, 23.33], [5.587, 6.12, 23.712], [2.919, 9.761, 18.401], [0.291, 4.377, 21.74], [5.411, 0.675, 19.758], [7.228, 9.712, 16.171], [9.581, 9.448, 19.231], [0.343, 2.628, 23.697], [2.427, 2.72, 18.071], [3.312, 4.216, 14.508], [4.289, 4.376, 23.334], [5.586, 9.624, 23.703], [2.797, 6.191, 18.441], [1.368, 2.512, 19.896], [2.825, 0.876, 21.935], [6.959, 0.769, 18.562], [4.29, 7.875, 23.334], [1.509, 6.236, 20.144], [9.277, 2.559, 19.82], [0.057, 0.879, 19.451], [2.82, 4.38, 21.938], [0.342, 6.126, 23.698], [7.95, 9.692, 18.041], [0.296, 0.882, 21.74], [4.291, 0.874, 23.332], [1.489, 9.792, 20.081], [1.462, 0.724, 17.83], [8.073, 0.874, 21.945], [8.419, 6.024, 17.48], [3.144, 2.627, 23.748], [3.144, 6.129, 23.753], [4.556, 0.906, 11.938], [5.366, 8.334, 15.619], [1.803, 8.048, 18.292], [6.104, 2.264, 16.964], [1.27, 2.514, 13.924], [6.553, 3.87, 14.767], [6.723, 9.401, 11.453], [8.884, 0.796, 14.8], [3.436, 1.71, 13.702], [0.6, 5.376, 14.782], [0.319, 1.112, 15.565], [10.217, 6.787, 16.909], [5.423, 6.171, 14.825], [3.972, 4.189, 18.225], [4.18, 5.517, 12.74], [6.699, 4.629, 17.934], [4.974, 4.155, 16.166], [9.503, 6.253, 19.41], [7.345, 0.093, 14.465], [3.756, 1.386, 18.963], [1.591, 3.939, 14.89]]}, "structure_after_r2SCAN": {"cell_angstrom": [10.5, 10.5, 29.0], "elements": "O Si Si O O Si Si O O Si O O O O O O Si Si O O O O O Si O O O O O Si O O Si Si Si O O O O O Si O Si O O Si O Si O O O O O O Si Si Si O Si O Si O O O O O Si Si Si O O O O O O O Hf O O Hf Hf O Hf O Hf O O Hf O O O Hf O O Hf O Hf O O Hf O O O O Hf O O O Hf Hf O O O Hf O Hf O Hf O O O Hf O Hf O Hf O O O Hf O O Hf O O Hf O Hf O O O Hf O O O Dy O O O O Dy O Dy O Dy O O O Dy O Dy O Ge O Ge", "tags": "011101101001001000001100111100000101100011010011010001100011010011011000122121121211212112122221111211222212211222212111211221121211122122112122111111111111111111111", "positions_angstrom": [[3.617, 1.126, 7.368], [2.204, 8.971, 13.99], [7.958, 1.8, 11.182], [7.418, 0.761, 9.878], [2.63, 7.328, 5.542], [7.3, 4.984, 11.26], [4.353, 2.165, 10.918], [6.095, 4.151, 5.779], [1.14, 8.168, 14.955], [1.507, 3.139, 6.165], [9.418, 0.23, 5.996], [2.093, 8.299, 10.004], [2.141, 4.634, 5.926], [0.182, 6.115, 5.988], [5.71, 2.605, 10.091], [10.441, 2.784, 5.832], [6.279, 2.517, 5.969], [1.749, 6.162, 6.318], [7.219, 9.412, 6.847], [8.988, 1.961, 7.919], [5.687, 0.936, 14.546], [2.088, 10.564, 14.371], [2.459, 2.173, 5.268], [8.832, 9.543, 6.948], [7.008, 5.649, 12.712], [5.083, 7.844, 11.273], [8.137, 8.058, 10.452], [2.466, 6.357, 11.865], [9.32, 8.074, 6.552], [2.61, 7.685, 8.637], [4.846, 8.746, 6.309], [6.202, 2.205, 7.568], [6.778, 5.261, 6.769], [7.023, 5.502, 14.336], [9.443, 6.507, 6.924], [9.484, 1.599, 10.502], [7.587, 3.371, 11.417], [1.699, 2.822, 7.76], [9.465, 6.393, 8.555], [7.808, 2.2, 5.517], [1.003, 6.703, 15.636], [5.924, 5.628, 10.468], [3.26, 8.761, 6.085], [0.065, 7.156, 10.968], [5.09, 1.649, 5.252], [9.194, 1.832, 6.294], [3.09, 1.76, 9.924], [1.561, 7.593, 11.378], [9.324, 9.931, 8.447], [8.661, 5.483, 10.667], [3.969, 6.852, 8.951], [2.619, 8.9, 7.563], [6.53, 4.688, 8.269], [3.705, 8.463, 14.234], [5.19, 1.205, 16.083], [3.077, 2.262, 8.396], [6.088, 8.315, 7.215], [6.265, 6.781, 6.724], [9.213, 6.91, 10.122], [7.477, 0.86, 12.384], [3.602, 1.123, 5.738], [4.015, 3.393, 11.937], [8.343, 5.433, 6.425], [1.749, 6.509, 7.925], [1.618, 8.773, 12.489], [2.449, 6.19, 16.182], [5.746, 3.326, 8.646], [8.906, 0.874, 9.125], [5.292, 7.134, 9.862], [5.972, 8.356, 8.848], [3.092, 10.142, 5.235], [4.138, 3.494, 8.496], [6.777, 9.136, 13.504], [0.406, 7.944, 21.39], [0.455, 9.696, 23.345], [4.682, 10.316, 16.782], [1.821, 9.694, 21.87], [7.344, 7.804, 17.74], [9.323, 4.236, 17.552], [7.07, 2.687, 21.889], [0.381, 7.879, 19.27], [5.658, 0.942, 21.4], [7.97, 2.704, 17.919], [4.397, 9.521, 19.488], [9.661, 4.438, 22.981], [4.373, 6.236, 19.584], [8.513, 9.692, 23.41], [10.519, 4.415, 19.266], [1.323, 3.097, 16.146], [8.181, 4.437, 21.602], [6.879, 6.17, 19.798], [7.069, 6.188, 21.888], [3.256, 9.692, 23.405], [8.515, 6.191, 23.41], [1.82, 2.693, 21.868], [3.852, 2.163, 15.88], [5.713, 7.825, 19.192], [6.566, 2.805, 19.659], [9.427, 1.144, 17.351], [7.073, 9.689, 21.884], [4.548, 7.682, 17.484], [6.893, 9.498, 19.718], [5.699, 2.687, 23.361], [5.654, 4.437, 21.402], [1.819, 6.194, 21.87], [2.936, 7.944, 21.586], [1.617, 4.588, 18.144], [8.184, 7.939, 21.597], [9.66, 7.94, 22.98], [5.646, 4.653, 19.294], [8.05, 6.282, 15.298], [5.655, 7.933, 21.402], [8.514, 2.687, 23.414], [9.662, 0.941, 22.979], [5.7, 6.186, 23.361], [3.012, 9.836, 18.112], [0.404, 4.443, 21.389], [5.537, 0.754, 19.408], [7.271, 9.837, 15.922], [9.727, 9.514, 18.881], [0.457, 2.693, 23.346], [2.549, 2.786, 17.763], [3.366, 4.299, 14.326], [4.403, 4.441, 22.982], [5.699, 9.69, 23.351], [2.928, 6.252, 18.142], [1.476, 2.566, 19.581], [2.938, 0.942, 21.584], [7.186, 0.856, 18.339], [4.403, 7.94, 22.982], [1.634, 6.329, 19.806], [9.391, 2.613, 19.491], [0.177, 0.942, 19.119], [2.934, 4.446, 21.586], [0.456, 6.191, 23.347], [8.073, 9.76, 17.739], [0.409, 0.947, 21.388], [4.404, 0.94, 22.981], [1.608, 9.863, 19.749], [1.582, 0.798, 17.519], [8.186, 0.94, 21.594], [8.488, 6.104, 17.266], [3.257, 2.693, 23.397], [3.257, 6.194, 23.402], [4.569, 0.877, 11.855], [5.488, 8.358, 15.391], [1.946, 8.12, 17.975], [6.186, 2.295, 16.75], [1.311, 2.61, 13.684], [6.854, 3.961, 14.697], [6.645, 9.413, 11.322], [8.981, 0.779, 14.507], [3.449, 1.76, 13.571], [0.614, 5.473, 14.585], [0.374, 1.188, 15.314], [10.33, 6.895, 16.773], [5.515, 6.166, 14.672], [4.094, 4.262, 17.916], [4.236, 5.595, 12.591], [6.812, 4.706, 17.6], [5.09, 4.185, 15.894], [9.593, 6.287, 19.171], [7.396, 0.154, 14.201], [3.87, 1.474, 18.678], [1.63, 4.043, 14.646]]}, "notes_on_the_results": {"known_limit": "Where our DFT code holds a lanthanide's 4f shell in the core, it uses pslibrary's PAW files with an added f projector. That projector was set by agreement with VASP, so a repeat in VASP isn't wholly independent. "}, "run_times": ["melt and quench of 2 cells with the learned potential PET-MAD, 64 runs (165 atoms): 2,456 to 5,057 s each on 4 vCPUs (AMD EPYC, Intel Xeon).", "r²SCAN relaxation in our DFT code, 128 runs (165 atoms): 150 to 1,393 s each on 16 vCPUs (AMD EPYC, Intel Xeon).", "HSE06 single point in our DFT code, 3 runs (165 atoms): 461 to 1,679 s each on 16 vCPUs (AMD EPYC, Intel Xeon)."]}